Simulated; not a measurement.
{"formula": "Zn4InSn", "space_group": "F-43m", "property": "plasma frequency and Fermi velocity", "method": {"name": "r²SCAN", "program": "The DFT code and BoltzTraP2 26.3.1", "known_error": "In our tests on 28 metals, its plasma frequencies missed the measured ones by 13% in the median and were mostly too high, most of all in the magnets Fe and FeSn, at 1.7 and 2.6 times the measured."}, "notes": ["BoltzTraP2 interpolated the bands from 2925 irreducible k-points. The sums over the Fermi surface are at 300 K, without spin–orbit coupling. The plasma frequency is Drude's, unscreened. All electrons are taken to have one mean free path λ, which isn't calculated. Correlations that make electrons heavier are left out.", "The remaining notes are on the crystal's structure and ground state.", "r²SCAN puts grey tin, the reference for Sn, about 0.1 eV per atom too far below white tin, the metal (against the real difference in Mehl et al., arXiv:2010.07168). So a metal's formation energy can be about 0.1 eV too high for each Sn atom, as our fit to measured intermetallics also finds, with a wide scatter. That changes its energy above the hull only where elemental Sn is a competing phase."], "values": {"plasma_frequency_eV": 10.38, "rms_fermi_velocity_1e5_m_per_s": 14.6, "resistivity_times_mean_free_path_1e-16_ohm_m2": 6.83}, "structure": {"cell": {"a": 7.616}, "sites": [["Zn", "16e", 0.6254, 0.6254, 0.6254], ["In", "4a", 0, 0, 0], ["Sn", "4c", 0.25, 0.25, 0.25]], "relaxed_in": "r²SCAN", "starting_structure": "a calculated one from the Alexandria database"}, "ground_state": {"method": "r²SCAN", "program": "dft", "energy_above_hull_meV_per_atom": 154, "magnetic_order": "none"}, "notes_on_the_results": {"notes": ["On their own k-mesh, these sums have 0.36 states per eV and atom at the Fermi level."]}, "run_times": {"this_property": ["r²SCAN single point with band energies, 8 runs (6 atoms, 432 k-points): from 9 s (bands at 35 k-points) to 30 s (bands at 320 k-points) on 4 vCPUs (AMD EPYC), summing to 2.6 min.", "r²SCAN single point with band energies, 3 runs (6 atoms, 432 k-points): from 10 s (bands at 413 k-points) to 46 s (bands at 2,925 k-points) on 16 vCPUs (AMD EPYC), summing to 70 s.", "BoltzTraP2, band interpolation and Boltzmann transport, 6 runs (6 atoms, 6 bands): from 11 s (35 irreducible k-points) to 2.2 min (2,925 irreducible k-points) on 4 vCPUs (Intel Xeon), summing to 3.5 min.", "Together these used 43 vCPU-minutes."]}}